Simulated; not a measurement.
{"formula": "Eu3In2P4", "space_group": "Pnnm", "property": "relaxed structure and ground state", "method": {"name": "BEEF-vdW", "program": "VASP 6.6.1", "in_general": "The crystal is relaxed with density functional theory in VASP, a plane-wave PAW code, using BEEF-vdW, a nonlocal van der Waals functional that was trained on molecules, solids and surfaces, with spin. DFT starts from a learned potential's guess (PET-MAD or PET-OMat) where that lies near the starting structure, and from the starting structure too where the guess goes far. A few collinear magnetic orders are tried wherever a moment survives, and the relaxation keeps the starting symmetry unless such an order lowers it. All this is at 0 K, for perfectly ordered crystals, without zero-point energy, spin–orbit coupling or a Hubbard U. VASP gives the energies, forces and stresses, and our own optimiser moves the atoms and the cell, with the stress corrected for the finite cutoff."}, "notes": ["Eu's 4f electrons are in the valence. Functionals often place such levels poorly, and we haven't tested BEEF-vdW on them."], "structure": {"cell": {"a": 6.719, "b": 16.135, "c": 4.334}, "sites": [["Eu", "2a", 0, 0, 0], ["Eu", "4g", 0.297, 0.1981, 0], ["In", "4g", 0.1391, 0.4128, 0], ["P", "4g", 0.2348, 0.8308, 0], ["P", "4g", 0.2478, 0.5703, 0]], "relaxed_in": "BEEF-vdW", "starting_structure": "a measured one from the Crystallography Open Database", "before_relaxation": {"space_group": "Pnnm", "cell": {"a": 6.699, "b": 16.097, "c": 4.271}, "sites": [["Eu", "2a", 0, 0, 0], ["Eu", "4g", 0.2901, 0.1985, 0], ["In", "4g", 0.1376, 0.4138, 0], ["P", "4g", 0.2395, 0.8324, 0], ["P", "4g", 0.2425, 0.5687, 0]]}}, "values": {"volume_Å3_per_atom": 26.1, "density_g_per_cm3": 5.72, "formation_energy_eV_per_atom": -0.862, "band_gap_eV": 0.0, "magnetic_order": "ferromagnetic", "net_spin_moment_μB_per_formula_unit": 20.97, "largest_atomic_spin_moment_μB": 6.82}, "measured": ["Measured at 90 K: a = 6.699 Å, b = 16.097 Å and c = 4.271 Å (Jiang et al., Inorganic Chemistry, 2005; COD 4309280). The relaxed volume is 2.0% larger. In the measured cell, the relaxed fractional coordinates put every atom within 0.05 Å of its measured place."], "notes_on_the_results": {"notes": ["Relaxed Eu₃In₂P₄: space group Pnnm, 18 atoms in the primitive cell, 26.10 Å³ per atom, 5.72 g/cm³", "Neighbours: Eu1 has 6 P (4 at 2.98 and 2 at 3.15 Å), 4 In at 3.54 Å and 2 Eu at 3.77 Å [EuP₆ octahedron, angles 87 to 93°]. Eu2 has 6 P (5 at 3.01 to 3.18 and 1 at 3.60 Å), 3 In (1 at 3.62 and 2 at 3.63 Å) and 1 Eu at 3.77 Å [EuP₆ octahedron, uneven bonds, angles 79 to 100°]. In has 4 P (1 at 2.61, 1 at 2.64 and 2 at 2.68 Å), 1 In at 3.38 Å and 5 Eu (2 at 3.54, 1 at 3.62 and 2 at 3.63 Å) [InP₄ tetrahedron, angles 100 to 113°]. P1 has 2 In at 2.68 Å (108° apart) and 5 Eu (4 at 3.05 to 3.18 and 1 at 3.60 Å). P2 has 2 In at 2.61 and 2.64 Å (80° apart) and 4 Eu (2 at 2.98 and 2 at 3.01 Å).", "Formation energy: −0.862 eV per atom, from distorted bcc Eu (space group Cmme, antiferromagnetic in BEEF-vdW), tetragonal In (space group I4/mmm) and black P (space group Cmce; measured enthalpies usually start from red P or else from white P, which lies higher).", "Magnetism: undecided, since the lowest states are too close to rank with confidence. One has opposed spins and no net moment, and the results here are for another, which is ferromagnetic, with a net moment of 20.97 μB per formula unit (μ₀M = 1.040 T). The moments within atomic spheres, whose radii are about 0.4 of each atom's shortest bond and so grow with it, are Eu1 6.76, Eu2 6.82, P1 −0.04, P2 −0.05 μB.", "This is the lowest state found from ten collinear starts. On the structure relaxed from parallel spins, rougher runs with fewer k-points give the states these energies in meV per Eu, by the share of pairs that are opposed: parallel, 0; none of Eu1–Eu2 at 3.77 Å, none of Eu1–Eu1 at 4.33 Å, 1/3 of Eu2–Eu2 at 4.33 Å and all of Eu1–Eu2 at 5.70 Å, +5.5; none of Eu1–Eu2 at 3.77 Å, none of Eu1–Eu1 at 4.33 Å, 2/3 of Eu2–Eu2 at 4.33 Å and none of Eu1–Eu2 at 5.70 Å, +10.3; all of Eu1–Eu2 at 3.77 Å, none of Eu1–Eu1 at 4.33 Å, none of Eu2–Eu2 at 4.33 Å and all of Eu1–Eu2 at 5.70 Å, +14.9. With the full k-points, and relaxed only where that promised a gain, the best other state lies 5.0 meV per Eu higher. The list leaves out further states, from +14.4 up.", "Band gap (BEEF-vdW): none, as the valence and conduction bands overlap, by at least 0.22 eV. The density of states at the Fermi level, averaged over about 0.1 eV, is 0.13 per eV per atom. Its spin polarisation is 69%, in favour of the majority spin. It isn't a half-metal: the minority spin has a gap of 0.90 eV, but the Fermi level lies 0.20 eV above it."]}, "run_times": {"this_calculation": ["VASP, BEEF-vdW single point, 15 runs (spin-polarised): from 3.2 min (18 atoms, 12 k-points, light settings) to 7.0 h (72 atoms, 16 k-points, light settings) on 32 vCPUs, summing to 14 h.", "The learned potential PET-OMat, finite-difference Hessian to precondition DFT's relaxation (18 atoms): 10 s on 4 vCPUs (Intel Xeon).", "VASP, BEEF-vdW relaxation (18 atoms, 48 k-points, spin-polarised, 4 steps): 43 min on 32 vCPUs (AMD EPYC).", "VASP, BEEF-vdW single point with band energies (18 atoms, 112 k-points, bands at 98 k-points, spin-polarised): 2.3 h on 32 vCPUs (Intel Xeon).", "Together these used 534 vCPU-hours."]}}